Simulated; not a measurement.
{"formula": "Mn2Pt3Cu", "space_group": "Pmmm", "property": "relaxed structure and formation energy", "method": {"name": "r²SCAN", "program": "our DFT code", "known_error": "On magnetic metals in our tests, it missed measured formation enthalpies by 0.08 eV per atom and volumes by 2% on average. Its competing phases and elements may have used any of our builds. Put on one zero, their energies agreed within 0.13 meV per atom in nine of ten, but about one magnetic run in fifty ended in another state."}, "notes": ["A learned potential took the relaxation's first steps, and DFT finished it. No distortion of lower symmetry was looked for, except any that an order of spins or orbitals brings, so the crystal may be unstable against one.", "The values with spin–orbit coupling rest on a further run, with no atom moved and the spins started along c. All the others leave it out. In our tests on six compounds, our DFT code and VASP differed by 0.01 eV per atom on average in the coupling's effect on the formation energy.", "The hull is built from a list of measured and predicted phases of these elements, in the same method. Most of those were relaxed by a learned potential and then loosely by DFT, which in a few left the potential's cell as it was.", "In our tests the cohesive energies of 22 transition metals missed by 0.4 eV per atom on average, and a compound carries its elements' errors in proportion.", "The states at the Fermi level are averaged over about 0.1 eV.", "A label such as Pt1 counts that element's sites, in the structure's order.", "The formation energy is relative to antiferromagnetic δ-Mn (lower in r²SCAN than its usual form), fcc Pt and fcc Cu.", "Our list of phases has no other structure of this formula, so none was compared.", "r²SCAN can give a metal moments that are too large, or that the real one lacks, and can choose the wrong order.", "r²SCAN's large moments on Mn made several metals' volumes over 5% too large in our tests."], "caution": "Some of these results are doubtful; see the notes after them.", "values": {"formation_energy_eV_per_atom": -0.585, "energy_above_hull_meV_per_atom": 0, "cohesive_energy_eV_per_atom": 5.15, "band_gap_eV": 0.0, "states_at_fermi_level_per_eV_per_atom": 0.34, "unenhanced_sommerfeld_coefficient_mJ_per_K2_per_mol_of_atoms": 0.79, "density_g_per_cm3": 14.7, "volume_Å3_per_atom": 14.29, "magnetic_order": "antiferromagnetic", "kind_of_order_is_decided_in_this_method": true, "net_moment_μB_per_formula_unit": 0.0, "formation_energy_with_spin_orbit_eV_per_atom": -0.562, "band_gap_with_spin_orbit_eV": 0.0, "states_at_fermi_level_with_spin_orbit_per_eV_per_atom": 0.36, "dimensions_of_bonding": 3, "is_polar": false, "nearest_neighbours_Å": {"Mn–Pt": 2.68, "Pt–Cu": 2.68}, "neighbours": {"Mn": "8 Pt (4 at 2.68 and 4 at 2.72 Å), 1 Cu at 2.73 Å and 3 Mn (2 at 2.81 and 1 at 2.90 Å) [cuboctahedron]", "Pt1": "8 Mn at 2.72 Å and 4 Pt at 2.81 Å [cuboctahedron]", "Pt2": "4 Mn at 2.68 Å, 4 Cu at 2.68 Å and 4 Pt (1 at 2.74 and 3 at 2.81 Å) [cuboctahedron]", "Cu": "8 Pt at 2.68 Å, 2 Mn at 2.73 Å and 2 Cu at 2.81 Å [cuboctahedron]"}, "lowest_mixture_of_other_formulas": [{"formula": "MnPt2Cu", "space_group": "P4/mmm", "share_of_atoms": 0.667, "formation_energy_eV_per_atom": -0.491, "structure_is_from": "OQMD"}, {"formula": "MnPt", "space_group": "P4/mmm", "share_of_atoms": 0.333, "formation_energy_eV_per_atom": -0.76, "structure_is_from": "the Materials Project"}], "energy_above_that_mixture_meV_per_atom": -4}, "structure": {"cell": {"a": 2.806, "b": 3.65, "c": 8.369}, "sites": [["Mn", "2q", 0, 0, 0.1735], ["Pt", "1f", 0.5, 0.5, 0], ["Pt", "2t", 0.5, 0.5, 0.3363], ["Cu", "1c", 0, 0, 0.5]], "relaxed_in": "r²SCAN", "before_relaxation": {"source": "a calculated one from the Alexandria database", "space_group": "P4/mmm", "cell": {"a": 3.178, "c": 8.702}, "sites": [["Mn", "2g", 0, 0, 0.1742], ["Pt", "1c", 0.5, 0.5, 0], ["Pt", "2h", 0.5, 0.5, 0.3368], ["Cu", "1b", 0, 0, 0.5]]}}, "notes_on_the_results": {"notes": ["The crystal's relaxation began in space group P4/mmm with 6 atoms in the primitive cell, and didn't keep that symmetry.", "Against the structure on which the magnetic orders were first compared, the lowest one's relaxation strains the crystal by up to 14.9%."]}, "run_times": {"relaxation_and_ground_state": ["The learned potential PET-OMat, first guess at the structure, which DFT may not use (6 atoms): 10 s on 4 vCPUs (AMD EPYC).", "Our DFT code, r²SCAN single point, 23 runs (spin-polarised): from 7 s (6 atoms, 100 k-points) to 37 s (12 atoms, 294 k-points, light settings) on 4 vCPUs, summing to 6.5 min.", "Our DFT code, r²SCAN single point, 14 runs (spin-polarised): from 7 s (12 atoms, 300 k-points, light settings) to 37 s (24 atoms, 192 k-points, light settings) on 16 vCPUs, summing to 3.5 min.", "Our DFT code, r²SCAN relaxation, 12 runs (spin-polarised): from 6 s (6 atoms, 432 k-points, 6 steps) to 34 s (12 atoms, 512 k-points, 4 steps) on 16 vCPUs, summing to 3.2 min.", "Our DFT code, r²SCAN relaxation (6 atoms, 384 k-points, spin-polarised, 6 steps): 50 s on 4 vCPUs (Intel Xeon).", "Our DFT code, r²SCAN single point with band energies (12 atoms, 512 k-points, bands at 220 k-points, spin-polarised): 25 s on 16 vCPUs (AMD EPYC).", "Our DFT code, r²SCAN single point with density of states (12 atoms, 120 k-points, 960-point k-mesh for the density of states, spin-polarised): 24 s on 16 vCPUs (Intel Xeon).", "Our DFT code, r²SCAN+SOC single point with density of states (12 atoms, 120 k-points, 960-point k-mesh for the density of states): 47 s on 16 vCPUs (AMD EPYC).", "Together these used 2.7 vCPU-hours."]}}